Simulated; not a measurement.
{"formula": "GaCrRuO6", "space_group": "P4_2nm", "property": "relaxed structure and formation energy", "method": {"name": "r²SCAN+U (U = 1 eV on Cr)", "program": "dft", "known_error": "On oxides and halides with a U in our tests, it missed measured formation enthalpies by 0.03 eV per atom and volumes by 1% on average. Its competing phases and elements may have used any of our builds. Put on one zero, their energies agreed within 0.13 meV per atom in nine of ten, but about one magnetic run in fifty ended in another state."}, "notes": ["A learned potential took the relaxation's first steps, and DFT finished it. No distortion of lower symmetry was looked for, except any that an order of spins or orbitals brings, so the crystal may be unstable against one.", "The hull is built from a list of measured and predicted phases of these elements, in the same method. Most of those were relaxed by a learned potential and then loosely by DFT, which in a few left the potential's cell as it was.", "The energies of the metals with a U, and of O₂, F₂ and Cl₂, each have a shift that is fitted to measured formation enthalpies.", "A label such as O1 counts that element's sites, in the structure's order.", "Our list of phases has no other structure of this formula, so none was compared.", "Its gap is called direct or indirect in the zone of the magnetic cell, which is twice as large as the crystal's primitive cell and folds its bands.", "The calculation leaves out spin–orbit coupling, which is strong on Ru, and can change or remove the moments, and with them the order and any gap.", "r²SCAN+U can choose the wrong magnetic order, or give one to a crystal that really has none."], "caution": "Some of these results are doubtful; see the notes after them.", "structure": {"cell": {"a": 4.501, "c": 8.895}, "sites": [["Ga", "2a", 0, 0, 0], ["Cr", "2a", 0, 0, 0.3296], ["Ru", "2a", 0, 0, 0.6643], ["O", "4c", 0.1936, 0.1936, 0.4983], ["O", "4c", 0.2014, 0.2014, 0.8298], ["O", "4c", 0.1962, 0.1962, 0.1686]], "relaxed_in": "r²SCAN+U (U = 1 eV on Cr)", "before_relaxation": {"source": "a calculated one from the Alexandria database", "space_group": "P4_2nm", "cell": {"a": 4.558, "c": 9.152}, "sites": [["Ga", "2a", 0, 0, 0], ["Cr", "2a", 0, 0, 0.3333], ["Ru", "2a", 0, 0, 0.6671], ["O", "4c", 0.1941, 0.1941, 0.502], ["O", "4c", 0.1951, 0.1951, 0.8305], ["O", "4c", 0.2034, 0.2034, 0.1672]]}}, "values": {"formation_energy_eV_per_atom": -1.717, "energy_above_hull_meV_per_atom": 26, "band_gap_eV": 0.44, "gap_is_direct": false, "least_direct_gap_eV": 0.56, "density_g_per_cm3": 5.87, "volume_Å3_per_atom": 10.01, "magnetic_order": "antiferromagnetic", "kind_of_order_is_decided_in_this_method": true, "net_moment_μB_per_formula_unit": 0.0, "dimensions_of_bonding": 3, "is_polar": true, "nearest_neighbours_Å": {"Cr–O": 1.9, "Ru–O": 1.92, "Ga–O": 1.95}, "neighbours": {"Ga": "6 O (4 at 1.95 and 2 at 1.98 Å) [GaO₆ octahedron, angles 80 to 100°]", "Cr": "6 O (4 at 1.90 and 2 at 1.94 Å) [CrO₆ octahedron, angles 79 to 99°]", "Ru": "6 O (2 at 1.92, 2 at 1.93 and 2 at 1.95 Å) [RuO₆ octahedron, angles 80 to 99°]", "O1": "1 Ru at 1.92 Å, 1 Cr at 1.94 Å and 1 Ga at 1.95 Å", "O2": "1 Cr at 1.90 Å, 1 Ru at 1.95 Å and 1 Ga at 1.98 Å", "O3": "1 Cr at 1.90 Å, 1 Ru at 1.93 Å and 1 Ga at 1.95 Å"}, "shortest_distances_of_other_pairs_Å": {"Ga–Cr": 2.93, "Cr–Ru": 2.98, "Ga–Ru": 2.99}, "lowest_mixture_of_other_formulas": [{"formula": "Cr2RuO6", "space_group": "P4_2/mnm", "share_of_atoms": 0.5, "formation_energy_eV_per_atom": -1.835, "structure_is_from": "our own calculations"}, {"formula": "Ga2O3", "space_group": "C2/m", "share_of_atoms": 0.278, "formation_energy_eV_per_atom": -2.176, "structure_is_from": "the Materials Project"}, {"formula": "Ru2O5", "space_group": "C2/c", "share_of_atoms": 0.194, "formation_energy_eV_per_atom": -1.136, "structure_is_from": "Alexandria"}, {"formula": "O2", "share_of_atoms": 0.028}], "energy_above_that_mixture_meV_per_atom": 26}, "notes_on_the_results": {"notes": ["Through its 6 O, Ga shares edges with 1 Cr and 1 Ru, and corners with 4 Cr and 4 Ru. Through its 6 O, Cr shares edges with 1 Ga and 1 Ru, and corners with 4 Ga and 4 Ru. Through its 6 O, Ru shares edges with 1 Ga and 1 Cr, and corners with 4 Ga and 4 Cr.", "The formation energy is relative to α-Ga, Cr's fitted energy, hcp Ru and O₂'s fitted energy.", "Occupations of the d shells' natural orbitals, out of 1 for each spin, with U = 1 eV on Cr: Cr, majority 0.97, 0.95, 0.50, 0.39, 0.36 and minority 0.31, 0.30, 0.18, 0.14, 0.09.", "The electrons with a U may settle in several states, and this is the lowest that a search found in this cell.", "The crystal has moments on Ru, which has no U, and in our tests on such compounds the gap in r²SCAN+U was typically a third of HSE06's."]}, "run_times": {"relaxation_and_ground_state": ["The learned potential PET-OMat, first guess at the structure, which DFT may not use (18 atoms): 8 s on 4 vCPUs (AMD EPYC).", "r²SCAN+U single point, 24 runs: from 16 s (18 atoms, 144 k-points, light settings) to 56 s (18 atoms, 75 k-points, spin-polarised) on 4 vCPUs (AMD EPYC), summing to 13 min.", "r²SCAN+U single point, 16 runs (spin-polarised): from 16 s (36 atoms, 72 k-points, light settings) to 59 s (36 atoms, 120 k-points) on 16 vCPUs (AMD EPYC), summing to 7.7 min.", "r²SCAN+U search for the lowest filling of the orbitals, 2 runs (spin-polarised, light settings): 26 s (36 atoms, 9 k-points) and 97 s (18 atoms, 18 k-points) on 4 vCPUs (AMD EPYC).", "r²SCAN+U relaxation, 8 runs (spin-polarised): from 26 s (36 atoms, 75 k-points, 6 steps) to 1.8 min (36 atoms, 60 k-points, 7 steps) on 16 vCPUs (AMD EPYC), summing to 6.4 min.", "r²SCAN+U single point with band energies, 3 runs (36 atoms, 147 k-points, spin-polarised): from 30 s (bands at 11 k-points) to 52 s (bands at 39 k-points) on 16 vCPUs (AMD EPYC), summing to 1.9 min.", "Together these used 5.3 vCPU-hours."]}}